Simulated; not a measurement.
{"formula": "La2Ag4ZnAl3", "space_group": "P-4m2", "property": "plasma frequency and Fermi velocity", "method": {"name": "r²SCAN", "program": "The DFT code and BoltzTraP2 26.3.1", "known_error": "In our tests on 28 metals, its plasma frequencies missed the measured ones by 13% in the median and were mostly too high, most of all in the magnets Fe and FeSn, at 1.7 and 2.6 times the measured."}, "notes": ["BoltzTraP2 interpolated the bands from 1560 irreducible k-points. The sums over the Fermi surface are at 300 K, without spin–orbit coupling. The plasma frequency is Drude's, unscreened. All electrons are taken to have one mean free path λ, which isn't calculated. Correlations that make electrons heavier are left out."], "structure": {"cell": {"a": 4.504, "c": 10.509}, "sites": [["La", "2g", 0, 0.5, 0.251], ["Ag", "1a", 0, 0, 0], ["Ag", "1b", 0.5, 0.5, 0], ["Ag", "2g", 0, 0.5, 0.6273], ["Zn", "1c", 0.5, 0.5, 0.5], ["Al", "1d", 0, 0, 0.5], ["Al", "2g", 0, 0.5, 0.8696]], "relaxed_in": "r²SCAN", "starting_structure": "a calculated one from the Alexandria database"}, "values": {"plasma_frequency_eV": 4.12, "rms_fermi_velocity_1e5_m_per_s": 4.35, "resistivity_times_mean_free_path_1e-16_ohm_m2": 14.0, "lowest_plasma_frequency_eV": 3.4, "highest_plasma_frequency_eV": 4.43, "resistivity_times_mean_free_path_along_best_axis_1e-16_ohm_m2": 11.9, "resistivity_times_mean_free_path_along_worst_axis_1e-16_ohm_m2": 21.7}, "ground_state": {"method": "r²SCAN", "program": "dft", "energy_above_hull_meV_per_atom": 51, "magnetic_order": "none"}, "notes_on_the_results": {"notes": ["The plasma frequency is 4.43 eV in the ab plane and 3.40 along c, with a root mean square of 4.12. On their own k-mesh, these sums have 0.73 states per eV and atom at the Fermi level.", "The resistivity times λ is 11.9 × 10⁻¹⁶ Ω m² in the ab plane and 21.7 along c, with a harmonic mean of 14.0."]}, "run_times": {"this_property": ["r²SCAN single point with band energies (10 atoms, 216 k-points, bands at 50 k-points): 27 s on 4 vCPUs (AMD EPYC).", "r²SCAN single point with band energies, 9 runs (10 atoms, 216 k-points): from 13 s (bands at 105 k-points) to 32 s (bands at 654 k-points) on 16 vCPUs (AMD EPYC), summing to 4.1 min.", "BoltzTraP2, band interpolation and Boltzmann transport, 5 runs (10 atoms, 8 bands): from 5 s (50 irreducible k-points) to 27 s (1,560 irreducible k-points) on 4 vCPUs (AMD EPYC), summing to 52 s.", "Together these used 71 vCPU-minutes."]}}